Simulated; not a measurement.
{"fragment": "Hf(cyclo[CCHCHCHCH])(NH)", "formula": "HfC5H5N", "face": "HfN(100)", "about": "Part of a network of reactions for the thermal atomic layer deposition of HfN on itself. The slab was cut from the crystal at rev-vdW-DF2's lattice (a = 4.529 Å), and is 6.9 Å thick, with its lowest 50% of atoms held and Hf and N outermost. In rev-vdW-DF2 it had the lowest surface energy of 6 endings with the film's own formula, of 6 low-index faces that aren't polar, each in its smallest cell. In rev-vdW-DF2's tests of this slab with Cl, CO and an adatom, a finer k-mesh than the energies' moved an energy of adsorption by up to 0.02 eV (1.1%), a wider cell (where the site was the same) by 0.01 eV (0.6%), and more held layers by 0.07 eV (3.0%), where the percentages are of those energies' mean size. Its low work function can bring the program's warning of density in the vacuum, but 7.5 Å more vacuum moved the energies of NH₃, NH₂ and Br by at most 0.001 eV (0.1% of their binding). Vibrations are taken on a rigid slab, so by the reduced mass the stretch of a bond to one of its N, other than H's, can be a quarter or more too low.", "method": "Plane-wave PAW DFT. rev-vdW-DF2 made the structures and vibrations, from starts that learned potentials proposed, and r²SCAN+rVV10, optB88-vdW and RPBE are single points on those structures. optB88-vdW is close kin to rev-vdW-DF2, so their agreement shows little, and RPBE has no dispersion, so it binds large fragments too weakly. A star marks what is adsorbed. Each fragment is alone in its cell on a clean face, where a film that grows is crowded and rough. Energies are electronic, with no zero-point energy unless they say so. The slab is Hf40N40, with its lowest 40 atoms held, in a cell of 1.03 nm² by 25 Å, with a dipole correction. Its k-mesh is 2×2 shifted for structures and 3×3 for energies, which are extrapolated from a Gaussian smearing of 0.2 eV. Each energy had a search for lower electronic states. rev-vdW-DF2's also tested for a magnet, and the other methods have spin only where it found one. Free molecules and solids were relaxed in rev-vdW-DF2 too, in cells and meshes of their own, and each method has one cutoff for them and the slab. Atoms count as bonded within 1.22 times the sum of their covalent radii plus 0.1 Å, and hollows of different stacking aren't told apart. Wavenumbers are with the slab held still, so by the reduced mass the stretch of a bond to one of its atoms is too low, by up to about half where that atom is much the lighter.", "search": "The learned potential PET-MAD relaxed 112 starts, which were made by docking it at random sites. It then tried 96 changes to the lowest. Another learned potential relaxed 144 more starts. DFT relaxed 3 of the proposed structures.", "known_errors": ["Against 9 binding energies of H, O and small molecules on Ru, Rh and Ir, derived from measurements, the mean absolute error was 0.33 eV (29% of the mean size) in rev-vdW-DF2, 0.49 (43%) in r²SCAN+rVV10, 0.33 (29%) in optB88-vdW and 0.29 (25%) in RPBE. In rev-vdW-DF2, all of them were too strong. RPBE's error is mostly that of NH₃ and two alkanes, which it binds too weakly or not at all. In rev-vdW-DF2, 7 differences between them of over 0.2 eV (0.61 on average) were 25% off, and 100% had the right sign. So rev-vdW-DF2 missed our pass mark (0.2 eV and 25%, with differences under 50% off and 85% right in sign). Trends between faces are barely tested. No measured case had a halogen, a precursor or a large ligand, or was on Mo or a compound.", "In all 26 whole reactions that were checked against tabulated enthalpies (of metal halides, carbonyls and RuO₄), all four methods put the way from the gaseous precursor to the film too far uphill, by a mean 1.6 to 1.9 eV a molecule (47% to 57% of the mean size). Their spread doesn't show this error, and how it's shared among the steps is unknown.", "A random 75 early fragments were searched again, about three times as hard and from another seed. In rev-vdW-DF2 that found a state over 0.1 eV lower (3% of a mean formation energy) in 6 of them, by at most 0.8 eV. The larger ones among them had had about 50 to 65 starts on PET-MAD, where later ones have 112."], "formation_energy_eV": {"reaction": "Hf(solid) + 5 CH4(g) + NH3(g) → Hf(cyclo[CCHCHCHCH])(NH)* + 9 H2(g)", "rev-vdW-DF2": 3.35, "r²SCAN+rVV10": 3.58, "optB88-vdW": 3.0, "RPBE": 5.04, "range": "2.04 eV, 55% of their mean size (0.58 eV without RPBE)", "signs": "agree"}, "in_rev-vdW-DF2": {"bonded": "Hf to 4 Hf and 1 N; C to 1 Hf; N to 1 Hf", "bonds_to_the_slab_Å": {"Hf1–N(s)": [2.13], "Hf1–Hf(s)": [3.06, 3.22, 3.22, 3.22], "C2–Hf(s)": [2.27], "N11–Hf(s)": [2.11]}, "own_bonds_Å": {"Hf1–C2": 2.4, "Hf1–C3": 2.46, "C2–C3": 1.45, "Hf1–C5": 2.58, "C3–C5": 1.42, "Hf1–C7": 2.58, "C5–C7": 1.42, "Hf1–C9": 2.46, "C2–C9": 1.45, "C7–C9": 1.42, "Hf1–N11": 2.01}, "bader_charge_e": -0.84, "bader_charges_e": {"Hf1": 1.55, "C2": -0.59, "C3": -0.2, "C5": -0.17, "C7": -0.17, "C9": -0.2, "N11": -1.49}, "work_function_eV": {"clean": 2.87, "with_it": 3.57}, "d_band_centre_of_the_bonded_atoms_when_clean_eV": 1.44, "largest_move_of_a_slab_atom_Å": 0.27, "wavenumbers_cm-1": "53 63 87 137 138 153 183 236 312 342 396 422 559 592 617 660 759 768 802 839 841 856 1006 1012 1042 1103 1137 1256 1318 1377 1399 3099 3103 3114 3127 3442", "poses_and_their_eV_above_it_on_the_structures_mesh": [["Hf to 4 Hf and 1 N; C to 1 Hf; N to 1 Hf", 0.0], ["Hf to 4 Hf and 1 N; C to 1 Hf; N to 1 Hf", 0.21]], "structure_Å": "Hf1 0.00 0.00 2.15; C2 -2.13 1.08 2.34; C3 -2.26 -0.12 3.13; H4 -2.87 -0.98 2.87; C5 -1.44 -0.03 4.29; H6 -1.33 -0.79 5.06; C7 -0.81 1.23 4.27; H8 -0.12 1.61 5.03; C9 -1.23 1.91 3.10; H10 -0.91 2.92 2.82; N11 1.80 -0.90 2.20; H12 2.51 -1.24 2.85; Hf(s) 0.97 2.14 -0.05; Hf(s) 2.03 -1.02 0.11; Hf(s) -2.20 1.10 0.06; Hf(s) -1.13 -2.06 -0.05; N(s) -0.08 0.04 0.03"}, "run_times": ["a search for a fragment's poses with the learned potential PET-MAD (92 atoms): 739 s on 16 vCPUs (AMD EPYC).", "relaxations with a learned potential, and not DFT (92 atoms): 36 s on one shared H100.", "rev-vdW-DF2 relaxation of a slab, 4 runs (80 to 92 atoms): 41 to 648 s each on 16 vCPUs (AMD EPYC, Intel Xeon).", "rev-vdW-DF2 single point on a slab, with a search for lower electronic states, 3 runs (80 to 92 atoms): 50 to 641 s each on 16 vCPUs (AMD EPYC, Intel Xeon).", "r²SCAN+rVV10 single point on a slab, with a search for lower electronic states, 2 runs (80 to 92 atoms): 185 to 387 s each on 16 vCPUs (AMD EPYC, Intel Xeon).", "optB88-vdW single point on a slab, with a search for lower electronic states, 2 runs (80 to 92 atoms): 68 to 116 s each on 16 vCPUs (AMD EPYC, Intel Xeon).", "RPBE single point on a slab, with a search for lower electronic states, 2 runs (80 to 92 atoms): 60 to 123 s each on 16 vCPUs (AMD EPYC, Intel Xeon).", "rev-vdW-DF2 force constants of an adsorbate by finite differences in the DFT code, 2 runs (92 atoms): 672 to 1,573 s each on 16 vCPUs (AMD EPYC, Intel Xeon)."]}